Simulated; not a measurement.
{"formula": "KInSe2", "space_group": "C2/c", "property": "refractive index and optical absorption", "method": {"name": "r²SCAN+rVV10 by independent particles, moved to HSE06's gap, without excitons, local fields, phonons or spin–orbit coupling", "program": "dft", "known_error": "In our tests on 54 crystals with direct gaps over 1.2 eV, it missed the refractive index measured below the gap by 3% on average, while Abbe numbers were about a quarter too high, and absorption near the edge was often only half the measured."}, "notes": ["The onsets share the error of HSE06's gap. In our tests on 150 semiconductors to which it gave 1 to 4 eV, HSE06 missed the measured gap by 0.3 eV on average, and was up to about 1 eV too narrow in ionic ones.", "The remaining notes are on the crystal's structure and ground state.", "A real form can lie above another if it is made at high pressure or temperature. DFT can also misrank two forms, as r²SCAN puts rutile above anatase, and hcp Co above bcc.", "The gap in r²SCAN+rVV10 is typically 20 to 30% too narrow, by our tests."], "caution": "Some of these results are doubtful; see the notes after them.", "structure": {"cell": {"a": 11.438, "b": 11.441, "c": 15.463, "beta": 98.7}, "sites": [["K", "8f", 0.0174, 0.1684, 0.3853], ["K", "8f", 0.232, 0.416, 0.1218], ["In", "8f", 0.1019, 0.1977, 0.6515], ["In", "8f", 0.146, 0.4461, 0.8425], ["Se", "4e", 0, 0.4131, 0.25], ["Se", "4e", 0, 0.9402, 0.25], ["Se", "8f", 0.0587, 0.3107, 0.9495], ["Se", "8f", 0.1989, 0.0599, 0.5505], ["Se", "8f", 0.238, 0.1737, 0.2596]], "relaxed_in": "r²SCAN+rVV10", "starting_structure": "a measured one from the Crystallography Open Database"}, "values": {"refractive_index_at_long_wavelengths": 2.22, "electronic_permittivity": 4.94, "refractive_index_at_589_nm": 2.38, "refractive_index_at_589_nm_by_polarisation": {"at 4° from c": 2.33, "along b": 2.4, "nearly perpendicular to the bc plane": 2.41}, "birefringence_at_long_wavelengths": 0.042, "birefringence_at_589_nm": 0.077, "abbe_number": null, "onset_of_direct_absorption_at_1_per_μm_eV": 2.58, "onset_above_band_gap_eV": 0.05, "onset_of_direct_absorption_at_10_per_μm_eV": 3.39, "direct_absorption_at_589_nm_per_μm": 0, "efficiency_of_an_ideal_solar_cell_0.5_μm_thick_by_direct_absorption_percent": 10.5}, "measured": ["The measured optical gap is 2.71 eV, at an unstated temperature, from a Tauc plot of absorption, on a film, taken here to be of the form with space group C2/c (quoted by Muzzillo and Anderson, arXiv:1704.01593, 2017).", "A measured optical gap includes the effect of vibrations, which usually narrow it, by as much as 1 eV in the widest gaps. The exciton's binding lowers it too, and only some calculations include that. It can lie above a calculated one where the gap is indirect or forbidden, or where it is read from a Tauc plot, which depends on the kind of transition that is assumed."], "ground_state": {"method": "r²SCAN+rVV10", "program": "dft", "energy_above_hull_meV_per_atom": 13, "magnetic_order": "none"}, "notes_on_the_results": {"notes": ["Every transition is moved up by 0.48 eV, which makes the least direct gap 2.53 eV, as in HSE06. That is also its band gap.", "The transition across r²SCAN+rVV10's least direct gap, at Γ, is allowed: its Kane energy 2|p|²/m is 4.22 eV, as a mean over polarisations. That is summed over the 4 transitions within about 0.03 eV of the lowest.", "Some polarisation reaches 1 per μm at 2.56 eV, and at 3.01 eV all of them do, a spread of 0.45 eV. The first polarisation lies at 8° from a and the last perpendicular to the ab plane, 83° apart.", "Up to 10 eV, the mean ε₂, smoothed by 0.1 eV, has peaks of 7.6 at 5.7 eV and 7.8 at 6.9 eV.", "The mean index rises by 0.1999 from 656 to 486 nm, for an Abbe number of 6.9, which doesn't count, since the crystal absorbs at or near those wavelengths.", "Sunlight (AM1.5G) offers 5.8 mA/cm² above the band gap of 2.53 eV, of which a film 500 nm thick on a mirror, with no reflection at its front, absorbs 5.1. With only the radiative loss of a perfect absorber with that gap, a film's efficiency would be 10.5%.", "Spin–orbit coupling, which is left out, narrows the band gap by 0.09 eV, and may move the onsets by as much.", "The remaining notes are on the crystal's structure and ground state.", "The crystal lies 13 meV per atom above another structure of this formula, one built by analogy with a form of KTlSe₂, in space group I4/mcm."]}, "run_times": {"this_property": ["HSE06 single point with band energies (32 atoms, 9 k-points, bands at 5 k-points): 56 s on 32 vCPUs (AMD EPYC).", "r²SCAN+rVV10 single point with independent-particle optics, 2 runs (32 atoms, 18 k-points): 62 s (1 k-point for the optics, 61 empty bands) and 13 min (173 empty bands, k·p interpolation between the k-points) on 16 vCPUs.", "Together these used 4.2 vCPU-hours."]}}